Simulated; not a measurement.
{"formula": "Tl2Cu2ThSe4", "space_group": "C2/m", "property": "relaxed structure and formation energy", "method": {"name": "r²SCAN+rVV10", "program": "our DFT code"}, "notes": ["A learned potential took the relaxation's first steps, and DFT finished it. No distortion of lower symmetry was looked for, except any that an order of spins or orbitals brings, so the crystal may be unstable against one.", "The values with spin–orbit coupling rest on a further run, with no atom moved. All the others leave it out. In our tests on ThN and ThTe, the coupling raised the formation energy by 0.01 eV per atom in our DFT code, but by 0.06 and 0.03 in VASP.", "The hull is built from a list of measured and predicted phases of these elements, in the same method. Most of those were relaxed by a learned potential and then loosely by DFT, which in a few left the potential's cell as it was.", "In our tests the cohesive energies of 22 transition metals missed by 0.4 eV per atom on average, and a compound carries its elements' errors in proportion.", "In our tests the cohesive energies of Th to Cm missed by up to 1 eV per atom.", "Without spin–orbit coupling, which lowers free atoms of Tl, Pb, Bi and Po, the cohesive energy is too high.", "A label such as Se1 counts that element's sites, in the structure's order.", "The formation energy is relative to hcp Tl, fcc Cu, fcc Th and trigonal Se.", "Our list of phases has no other structure of this formula, so none was compared.", "Thorium has no stable isotope, so this crystal is radioactive.", "r²SCAN+rVV10 puts Cu's and Ag's filled d levels too high, so such a compound's gap is typically 0.6 to 1.1 eV too narrow, and can close.", "With spin–orbit coupling a gap in r²SCAN+rVV10 is usually too narrow, so it needn't be nearer the real one than the gap without."], "values": {"formation_energy_eV_per_atom": -0.916, "energy_above_hull_meV_per_atom": 4, "cohesive_energy_eV_per_atom": 4.26, "band_gap_eV": 1.2, "gap_is_direct": false, "least_direct_gap_eV": 1.21, "density_g_per_cm3": 7.89, "volume_Å3_per_atom": 25.33, "magnetic_order": "none", "formation_energy_with_spin_orbit_eV_per_atom": -0.882, "band_gap_with_spin_orbit_eV": 1.07, "least_direct_gap_with_spin_orbit_eV": 1.2, "dimensions_of_bonding": 3, "is_polar": false, "nearest_neighbours_Å": {"Cu–Se": 2.46, "Th–Se": 2.9, "Tl–Se": 3.22}, "neighbours": {"Tl": "7 Se at 3.22 to 3.58 Å and 1 Cu at 3.56 Å", "Cu": "4 Se (1 at 2.46, 1 at 2.50 and 2 at 2.51 Å), 2 Cu at 2.81 Å, 2 Th at 3.45 Å and 1 Tl at 3.56 Å [CuSe₄ tetrahedron, angles 103 to 112°]", "Th": "6 Se (2 at 2.90 and 4 at 2.91 Å) and 4 Cu at 3.45 Å [ThSe₆ octahedron]", "Se1": "3 Cu (1 at 2.50 and 2 at 2.51 Å), 1 Th at 2.90 Å and 3 Tl (2 at 3.22 and 1 at 3.48 Å)", "Se2": "1 Cu at 2.46 Å, 2 Th at 2.91 Å and 4 Tl (2 at 3.34 and 2 at 3.58 Å)"}, "shortest_distances_of_other_pairs_Å": {"Tl–Tl": 3.94}, "lowest_mixture_of_other_formulas": [{"formula": "TlCuThSe3", "space_group": "Cmcm", "share_of_atoms": 0.533, "formation_energy_eV_per_atom": -1.219, "structure_is_from": "the Materials Project"}, {"formula": "TlCu2Se2", "space_group": "I4/mmm", "share_of_atoms": 0.222, "formation_energy_eV_per_atom": -0.312, "structure_is_from": "the Materials Project"}, {"formula": "Tl4ThSe4", "space_group": "C2/m", "share_of_atoms": 0.2, "formation_energy_eV_per_atom": -1.002, "structure_is_from": "Alexandria"}, {"formula": "Cu", "share_of_atoms": 0.044}], "energy_above_that_mixture_meV_per_atom": 4}, "structure": {"cell": {"a": 14.889, "b": 4.119, "c": 7.893, "beta": 109.59}, "sites": [["Tl", "4i", 0.1401, 0, 0.5693], ["Cu", "4i", 0.3153, 0, 0.0065], ["Th", "2a", 0, 0, 0], ["Se", "4i", 0.2044, 0, 0.1836], ["Se", "4i", 0.4744, 0, 0.2398]], "relaxed_in": "r²SCAN+rVV10", "before_relaxation": {"source": "a calculated one from the Alexandria database", "space_group": "C2/m", "cell": {"a": 15.051, "b": 4.171, "c": 8.072, "beta": 109.28}, "sites": [["Tl", "4i", 0.1411, 0, 0.5805], ["Cu", "4i", 0.3173, 0, 0.0079], ["Th", "2a", 0, 0, 0], ["Se", "4i", 0.2029, 0, 0.1795], ["Se", "4i", 0.4758, 0, 0.2358]]}}, "notes_on_the_results": {"notes": ["Through its 7 Se, Tl shares faces with 3 Tl and 1 Th, edges with 4 Tl, 3 Cu and 1 Th, and corners with 7 Cu and 6 Th. Through its 4 Se, Cu shares edges with 3 Tl, 2 Cu and 2 Th, and corners with 7 Tl, 2 Cu (Cu–Se–Cu 110°) and 1 Th. Through its 6 Se, Th shares faces with 2 Tl, edges with 2 Tl, 4 Cu and 2 Th, and corners with 12 Tl and 2 Cu.", "No moments survive from a start with parallel spins.", "The band gap is indirect, from Γ to the zone-boundary point k = (0.5, 0.5, 0). The least direct gap lies at Γ. Here k is in the reciprocal axes of the conventional cell."], "on_the_method": {"known_error": "On compounds with a large volume per atom in our tests, it missed measured formation enthalpies by 0.06 eV per atom and volumes by 1.7% on average. Its competing phases and elements may have used any of our builds. Put on one zero, their energies agreed within 0.13 meV per atom in nine of ten, but about one magnetic run in fifty ended in another state."}}, "run_times": {"relaxation_and_ground_state": ["The learned potential PET-MAD, first guess at the structure, which DFT may not use (9 atoms): 13 s on 4 vCPUs (AMD EPYC).", "Our DFT code, r²SCAN+rVV10 single point, 2 runs (9 atoms): 8 s (36 k-points) and 18 s (48 k-points, spin-polarised) on 4 vCPUs.", "Our DFT code, r²SCAN+rVV10 relaxation, 2 runs (9 atoms): 7 s (200 k-points, 2 steps) and 10 s (48 k-points, 7 steps) on 16 vCPUs (AMD EPYC).", "Our DFT code, r²SCAN+rVV10 single point with band energies (9 atoms, 48 k-points, bands at 88 k-points): 7 s on 16 vCPUs (Intel Xeon).", "Our DFT code, r²SCAN+rVV10 single point with band energies (9 atoms, 48 k-points, bands at 27 k-points): 12 s on 4 vCPUs (AMD EPYC).", "Our DFT code, r²SCAN+rVV10+SOC single point with band energies, 2 runs (9 atoms, 36 k-points): 8 s (bands at 9 k-points) and 11 s (with a search for the band edges over many further k-points) on 16 vCPUs (AMD EPYC).", "Together these used 15 vCPU-minutes."]}}